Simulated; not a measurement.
{"formula": "Co2CrGe", "space_group": "Fm-3m", "property": "orbital make-up of the electronic states", "method": {"name": "r²SCAN, with Löwdin's projections of the states", "program": "our DFT code", "known_error": "In our tests on 61 crystals, our DFT code and VASP agreed within 0.05 eV on a centre and 1 point on a share nine times in ten, but another choice of orbitals often changes a share by 10 to 60% of itself, and typically moves a centre by 0.1 eV, or by 0.3 for an early metal's d and 0.7 for a metal's p."}, "notes": ["Our DFT code projects the states on free atoms' orbitals, made orthogonal by Löwdin's method, and our own script averages over energy, so counts and shares are approximate.", "A shell's centre is the mean energy of the middle 80% of its filled states, over all its element's atoms, and its marks are the means around their 10% and 90% points. Its count includes its share of the bonds, so a formally empty shell has one too.", "Energies are from the Fermi level, and states are counted down to −12 eV, or −17 for Cr 3d, Ge 4s and Ge 4p. A shell may have gaps between its marks, so its centre is a mean and needn't be a level. Weight in a distant band can pull a mark far out, and the centre too.", "Densities of states are of both spins, and are converged to about 5%, except beside narrow peaks and in dips. Those at the Fermi level are averaged over about 0.1 eV, so beside a steep edge they take in its tail.", "The rest of the states lies in shells that aren't named, such as most elements' outer s, or in no orbital, as between the atoms. Most metals' empty p shells aren't projected on, so their neighbours' counts and shares take in part of that weight.", "The remaining notes are on the crystal's structure and ground state.", "r²SCAN can give a metal moments that are too large, or that the real one lacks, and can choose the wrong order."], "structure": {"cell": {"a": 5.688}, "sites": [["Co", "8c", 0.25, 0.25, 0.25], ["Cr", "4a", 0, 0, 0], ["Ge", "4b", 0.5, 0.5, 0.5]], "relaxed_in": "r²SCAN", "starting_structure": "a calculated one from the Open Quantum Materials Database"}, "values": {"filled_shells": {"Co 3d": {"electrons_per_atom": 7.9, "centre_eV": -2.08, "lower_mark_eV": -4.1, "upper_mark_eV": -0.8}, "Cr 3d": {"electrons_per_atom": 5.2, "centre_eV": -1.94, "lower_mark_eV": -4.9, "upper_mark_eV": -0.4}, "Ge 4s": {"electrons_per_atom": 1.4, "centre_eV": -10.05, "lower_mark_eV": -11.3, "upper_mark_eV": -5.0}, "Ge 4p": {"electrons_per_atom": 3.2, "centre_eV": -4.63, "lower_mark_eV": -6.6, "upper_mark_eV": -1.9}}, "states_at_the_fermi_level_per_eV_per_atom": 0.49, "mean_states_per_eV_per_atom_in_ranges_from_the_fermi_level": {"−1.5 to 0 eV": 1.37, "−0.3 to 0 eV": 0.6, "0 to 0.3 eV": 0.3, "0 to 1.5 eV": 0.4}, "shares_at_the_fermi_level_percent": {"Cr 3d": 59, "Co 3d": 29, "Ge 4p": 7, "Ge 4s": 1, "the rest": 3}, "states_at_the_fermi_level_per_eV_per_atom_of_its_element": {"Co 3d": 0.28, "Cr 3d": 1.15, "Ge 4s": 0.025, "Ge 4p": 0.14}}, "ground_state": {"method": "r²SCAN", "program": "our DFT code", "energy_above_hull_meV_per_atom": 0, "magnetic_order": "ferromagnetic"}, "notes_on_the_results": {"notes": ["Within 1.5 eV of the Fermi level the density of states, per eV and atom and averaged over about 0.1 eV, is highest (1.98) at −0.90 eV. It stays above half of that from −2.68 to −0.53 eV, which reaches beyond those 1.5 eV. Within 1.5 eV of the Fermi level it is lowest (0.23) at +0.30 eV."]}, "run_times": {"this_property": ["Our DFT code, r²SCAN single point with density of states (4 atoms, 11×11×11 k-mesh, 20×20×20 k-mesh for the density of states, spin-polarised): 24 s on 4 vCPUs (AMD EPYC)."]}}